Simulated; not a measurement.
{"material": "amorphous SiO₂/largely crystalline HfO₂ with an oxide layer of W, at 10.9×10¹⁴ cations/cm²", "family": "thinner and thicker dipole layers between amorphous silica and largely crystalline hafnia", "design": {"dopant": "W", "codopant": null, "share": 50, "cations": 12}, "added_cations_1e14_per_cm2": {"W": 10.88}, "method": "Learned potentials made this structure. NEP89 quenched the two films, and PET-MAD relaxed them, and then, with every mass set to 25 u, melted the middle of the stack at 5000 K, held it at 3200 K for 4.5 ps, cooled it to 1400 K in 9 ps and then to 100 K, and relaxed it. r²SCAN at 500 eV (PAW, Γ point, dipole correction) then relaxed it for up to 12 steps, towards 0.12 eV/Å. Atoms tagged 0 stayed where the potentials put them, and those tagged 2 moved as one body. The undoped stacks' and crystalline oxides' values were calculated beforehand in the DFT code, with the same PAW files. A threshold shift is the vacuum step of a blank, which is the same stack with a layer of HfO₂, less this stack's. Each film's order is measured by the strongest Bragg peak of its outermost 12 cations, which is 1 in a perfect crystal. With only that many atoms, even a glass has a sizeable peak by chance. They are mostly atoms that are held during the melt, so either film can be less ordered nearer the layer. A cell counts only if a chain of bonds to oxygen joins the silica to the hafnia. By our own rule, a bond is within 1.25 times the sum of two covalent radii, or 3.1 Å for Ag, Cd, Hg, Tl, Pb, Bi and Po. This test wasn't applied to the blank's cells, or to those of the check against measurements. The blank's layer has as many cations as this one. What HSE06 adds to the blank is taken from a blank with eight.", "check_against_measurements": "At this dose the method failed its check. With La, Al and Y, mean shifts from the blank were 0.37 V off, where predicting no shift gives 0.29, though the three came out in the measured order. From the stack with no layer, which wasn't the check's zero, they were 0.20 V off. The measured values were interpolated or scaled from other doses, and the other elements and quantities are unchecked at this one. No measured shift was compared for W.", "limits": "There is no silicon channel, gate metal or fixed charge, and the layer was put at the interface by hand. The potentials have no explicit long-range electrostatics. PET-MAD's energies favour large dipoles more than r²SCAN's do, so it probably exaggerates differences between layers. The slab's free faces can set its gap. The melt's height is fixed by an assumed volume for each oxide, which the added thickness mostly repeats.", "zero_of_the_shifts": "The blank only adds HfO₂ to HfO₂, which should shift nothing, yet its vacuum step lies 0.41 ± 0.05 V from that of the stack with no layer, for an unknown cause. So the zero of these shifts is unsure by about that much, and those from the blank were mostly more negative than the measured ones. This layer's mean shift is negative from the blank and positive from the stack with no layer, so the calculation doesn't show which way it moves a threshold.", "threshold_shift_of_all_cells_V": {"mean": -0.392, "standard_error": 0.086, "cells": 108, "mean_from_the_stack_with_no_layer": 0.01}, "r2SCAN": {"vacuum_step_hafnia_less_silica_eV": -0.582, "slab_gap_eV": 1.872, "highest_filled_state_shares": {"O": 0.96, "Si": 0.0, "Hf": 0.04, "W": 0.0}, "lowest_empty_state_shares": {"O": 0.39, "Si": 0.0, "Hf": 0.01, "W": 0.59}, "threshold_shift_V": -1.213, "largest_force_left_eV_per_angstrom": 0.085, "dopants": {"W": {"effective_coordination_number": 4.6, "oxygen_bond_angstrom": 1.835, "share_of_its_oxygens_on_Si": 0.26, "share_of_its_oxygens_on_Hf": 0.32}}, "strongest_Bragg_peak_of_the_outermost": {"Hf": 1.0, "Si": 0.61}, "fewest_bonds_to_cut_to_part_the_films": 4, "Si_O_Si_bridges": 42, "oxygens_on_one_Si": 12, "O_O_bonds": 0}, "structure_from_the_learned_potentials": {"cell_angstrom": [10.5, 10.5, 33.0], "elements": "O O O O O O O O O O Si O O Si O Si O Si Si Si O O Si O Si Si O O O O O O O O O Si Si Si Si O O O O Si Si Si Si O O O O O O Si O Si Si Si O Si Si O O O Si O O O O O O O O O Hf O O Hf O O O O Hf Hf O Hf Hf O O O O O O O Hf Hf Hf O O O Hf O O O O Hf O O O O O Hf Hf O O O O Hf O O O Hf Hf O O Hf Hf O O O Hf O Hf O O Hf Hf O Hf O Hf O O O O O O O O O O W O O O O W W O O O W W O O O O O O W O O O O O O O W W O W O O W O O O O W O W O", "tags": "111111010110011001101100110001111110100000001100101011010100010101000000212212122222111121121111122112211112221212222211212122112222211111212211111111111111111111111111111111111111111111111111", "positions_angstrom": [[2.113, 8.288, 13.82], [1.808, 1.723, 15.938], [9.55, 9.977, 10.82], [1.46, 0.325, 9.605], [9.587, 4.526, 10.864], [2.991, 1.915, 10.973], [4.453, 9.65, 6.799], [9.736, 0.204, 13.302], [8.537, 1.467, 6.35], [8.333, 6.824, 10.612], [2.875, 5.058, 11.377], [7.376, 3.233, 5.037], [0.946, 4.693, 7.039], [3.799, 2.525, 12.22], [5.968, 0.089, 10.637], [6.876, 3.673, 8.961], [5.668, 2.308, 6.562], [6.136, 0.539, 12.197], [1.638, 1.829, 10.117], [7.638, 4.477, 6.078], [6.978, 4.694, 10.267], [6.998, 2.121, 9.41], [7.037, 1.801, 5.823], [3.736, 7.984, 8.858], [8.91, 1.592, 13.412], [10.428, 10.274, 9.517], [4.227, 7.091, 6.451], [0.634, 2.072, 6.631], [2.06, 8.692, 6.932], [3.351, 8.865, 16.109], [8.037, 0.57, 22.467], [3.398, 5.612, 9.919], [7.568, 1.227, 12.571], [0.305, 2.065, 11.006], [6.849, 6.414, 12.71], [10.15, 5.696, 7.063], [6.92, 6.148, 11.063], [1.544, 3.213, 7.368], [5.978, 0.838, 9.21], [6.539, 0.26, 5.446], [0.088, 8.867, 8.765], [5.784, 6.479, 8.428], [7.687, 3.846, 7.576], [4.573, 2.698, 7.688], [3.139, 7.744, 14.946], [4.546, 6.718, 9.486], [0.469, 8.68, 7.183], [9.09, 5.178, 5.938], [5.503, 6.948, 10.78], [5.279, 3.87, 8.603], [5.578, 9.794, 13.106], [10.352, 9.984, 6.407], [4.043, 4.107, 11.969], [9.263, 9.477, 12.33], [9.738, 0.863, 8.538], [0.009, 3.499, 11.679], [5.798, 6.813, 6.821], [9.666, 6.0, 10.166], [4.536, 1.378, 8.644], [9.944, 0.983, 6.937], [3.575, 8.362, 7.269], [4.605, 7.521, 14.209], [6.461, 5.6, 5.992], [7.766, 8.919, 12.48], [6.073, 9.755, 6.662], [5.195, 1.818, 12.408], [9.519, 5.755, 8.556], [6.605, 8.215, 6.51], [3.15, 3.108, 7.028], [6.627, 10.364, 8.078], [1.504, 2.949, 8.956], [10.481, 7.232, 6.666], [4.557, 1.386, 26.145], [5.922, 5.55, 18.644], [1.055, 8.107, 27.535], [1.052, 9.361, 25.952], [3.362, 3.074, 22.092], [6.304, 5.523, 26.434], [4.701, 7.479, 20.643], [1.057, 6.636, 26.147], [6.303, 4.148, 27.905], [8.051, 9.363, 25.952], [9.804, 5.524, 26.435], [4.557, 2.856, 27.536], [3.983, 5.642, 17.298], [0.814, 3.703, 23.874], [1.586, 2.044, 17.997], [2.674, 4.672, 24.196], [8.054, 6.638, 26.145], [6.35, 0.209, 24.389], [2.899, 0.065, 24.395], [1.058, 4.11, 25.955], [4.024, 7.933, 23.128], [3.946, 10.444, 22.05], [2.585, 4.856, 21.195], [0.119, 6.745, 22.701], [4.556, 4.086, 23.702], [2.806, 1.708, 27.962], [2.804, 4.149, 27.913], [9.874, 6.688, 20.682], [1.057, 10.166, 23.73], [9.8, 1.709, 27.962], [2.806, 6.959, 27.963], [4.388, 5.288, 22.045], [2.314, 7.587, 18.11], [2.81, 8.519, 21.608], [5.676, 1.613, 20.691], [6.304, 9.399, 27.91], [8.055, 1.391, 26.136], [4.555, 6.638, 26.143], [1.255, 1.8, 23.113], [9.802, 0.273, 26.436], [9.6, 2.611, 19.766], [6.303, 6.957, 27.962], [9.804, 6.959, 27.961], [4.561, 9.362, 25.95], [4.552, 4.111, 25.954], [2.804, 0.273, 26.435], [6.413, 8.524, 23.221], [6.041, 0.845, 15.614], [1.054, 1.386, 26.152], [4.708, 9.734, 23.788], [4.556, 8.107, 27.534], [9.747, 0.076, 24.369], [2.805, 9.4, 27.904], [8.055, 2.857, 27.531], [2.508, 1.368, 21.462], [10.19, 5.466, 24.205], [8.055, 4.115, 25.949], [6.309, 1.706, 27.959], [8.054, 8.108, 27.536], [9.803, 4.151, 27.906], [6.307, 0.271, 26.434], [10.133, 2.237, 17.92], [4.599, 0.142, 17.963], [5.709, 6.81, 22.48], [8.07, 9.475, 23.837], [6.216, 2.821, 23.407], [1.055, 2.859, 27.539], [7.897, 6.909, 18.366], [2.806, 5.521, 26.439], [9.8, 9.4, 27.907], [1.413, 10.118, 21.702], [7.023, 9.055, 19.428], [3.225, 1.709, 19.446], [8.571, 1.804, 15.003], [0.511, 6.726, 10.73], [2.336, 6.511, 15.706], [5.925, 5.541, 24.093], [3.026, 2.298, 13.624], [7.001, 6.675, 20.934], [6.322, 8.072, 13.53], [2.325, 5.067, 19.245], [0.988, 2.361, 20.168], [4.963, 8.068, 18.179], [9.708, 8.643, 18.803], [3.266, 9.345, 17.948], [8.472, 9.868, 18.752], [6.369, 5.744, 15.91], [0.223, 6.112, 17.754], [6.894, 3.258, 16.626], [1.429, 7.753, 12.137], [7.837, 2.306, 22.808], [1.944, 6.742, 21.384], [1.397, 4.242, 14.5], [9.235, 2.857, 23.735], [4.312, 3.77, 15.667], [2.032, 3.89, 17.066], [9.665, 2.976, 12.986], [6.045, 7.22, 19.364], [1.496, 4.207, 11.615], [1.882, 0.003, 17.803], [1.359, 8.212, 23.307], [6.904, 1.303, 18.303], [9.039, 0.634, 19.881], [8.43, 10.399, 16.99], [2.124, 8.954, 11.191], [5.136, 1.63, 19.068], [9.426, 6.283, 19.018], [2.689, 6.359, 12.305], [5.522, 4.645, 16.881], [7.134, 8.234, 14.992], [9.093, 4.535, 19.208], [2.535, 3.184, 15.188], [9.157, 8.018, 23.099], [0.793, 4.572, 22.065], [8.146, 3.04, 21.225], [10.233, 8.239, 12.73], [2.199, 5.886, 17.553], [3.093, 9.279, 19.739], [7.383, 1.495, 16.392], [5.034, 3.262, 18.396]]}, "structure_after_r2SCAN": {"cell_angstrom": [10.5, 10.5, 33.0], "elements": "O O O O O O O O O O Si O O Si O Si O Si Si Si O O Si O Si Si O O O O O O O O O Si Si Si Si O O O O Si Si Si Si O O O O O O Si O Si Si Si O Si Si O O O Si O O O O O O O O O Hf O O Hf O O O O Hf Hf O Hf Hf O O O O O O O Hf Hf Hf O O O Hf O O O O Hf O O O O O Hf Hf O O O O Hf O O O Hf Hf O O Hf Hf O O O Hf O Hf O O Hf Hf O Hf O Hf O O O O O O O O O O W O O O O W W O O O W W O O O O O O W O O O O O O O W W O W O O W O O O O W O W O", "tags": "111111010110011001101100110001111110100000001100101011010100010101000000212212122222111121121111122112211112221212222211212122112222211111212211111111111111111111111111111111111111111111111111", "positions_angstrom": [[2.186, 8.344, 13.802], [1.975, 1.879, 15.955], [9.624, 10.006, 10.842], [1.484, 0.344, 9.584], [9.608, 4.544, 10.86], [2.99, 1.931, 11.012], [4.453, 9.65, 6.799], [9.77, 0.238, 13.332], [8.537, 1.467, 6.35], [8.334, 6.834, 10.59], [2.892, 5.086, 11.352], [7.376, 3.233, 5.037], [0.946, 4.693, 7.039], [3.866, 2.571, 12.2], [6.017, 0.069, 10.626], [6.876, 3.673, 8.961], [5.668, 2.308, 6.562], [6.198, 0.572, 12.171], [1.658, 1.84, 10.123], [7.638, 4.477, 6.078], [6.984, 4.696, 10.27], [6.995, 2.122, 9.405], [7.037, 1.801, 5.823], [3.736, 7.984, 8.858], [8.95, 1.634, 13.419], [10.456, 10.282, 9.509], [4.227, 7.091, 6.451], [0.634, 2.072, 6.631], [2.06, 8.692, 6.932], [3.433, 9.014, 16.081], [7.928, 0.812, 22.392], [3.394, 5.616, 9.879], [7.626, 1.268, 12.552], [0.326, 2.088, 11.008], [6.883, 6.449, 12.703], [10.15, 5.696, 7.063], [6.929, 6.158, 11.056], [1.544, 3.213, 7.368], [5.978, 0.838, 9.21], [6.539, 0.26, 5.446], [0.088, 8.867, 8.765], [5.784, 6.479, 8.428], [7.687, 3.846, 7.576], [4.573, 2.698, 7.688], [3.227, 7.86, 14.951], [4.547, 6.721, 9.48], [0.469, 8.68, 7.183], [9.09, 5.178, 5.938], [5.505, 6.951, 10.778], [5.279, 3.87, 8.603], [5.65, 9.861, 13.128], [10.352, 9.984, 6.407], [4.084, 4.149, 11.912], [9.318, 9.513, 12.347], [9.738, 0.863, 8.538], [0.039, 3.526, 11.675], [5.798, 6.813, 6.821], [9.681, 6.021, 10.165], [4.536, 1.378, 8.644], [9.944, 0.983, 6.937], [3.575, 8.362, 7.269], [4.683, 7.608, 14.21], [6.461, 5.6, 5.992], [7.813, 8.964, 12.444], [6.073, 9.755, 6.662], [5.274, 1.873, 12.296], [9.519, 5.755, 8.556], [6.605, 8.215, 6.51], [3.15, 3.108, 7.028], [6.627, 10.364, 8.078], [1.504, 2.949, 8.956], [10.481, 7.232, 6.666], [4.417, 1.7, 26.106], [6.056, 5.701, 18.703], [0.915, 8.421, 27.496], [0.912, 9.675, 25.913], [3.346, 3.297, 22.105], [6.163, 5.837, 26.396], [4.751, 7.672, 20.613], [0.917, 6.95, 26.108], [6.163, 4.462, 27.866], [7.911, 9.677, 25.913], [9.664, 5.838, 26.396], [4.416, 3.17, 27.498], [4.085, 5.779, 17.386], [0.652, 3.966, 23.846], [1.661, 2.177, 17.984], [2.53, 4.911, 24.09], [7.914, 6.952, 26.106], [6.222, 0.519, 24.328], [2.774, 0.338, 24.345], [0.917, 4.424, 25.916], [3.945, 8.175, 23.083], [3.889, 10.671, 22.02], [2.508, 5.091, 21.256], [0.011, 7.027, 22.66], [4.458, 4.342, 23.703], [2.666, 2.022, 27.924], [2.664, 4.463, 27.874], [9.879, 6.923, 20.601], [0.929, 10.441, 23.699], [9.66, 2.023, 27.923], [2.666, 7.273, 27.924], [4.316, 5.552, 22.065], [2.414, 7.735, 18.076], [2.708, 8.769, 21.608], [5.766, 1.742, 20.737], [6.164, 9.713, 27.871], [7.915, 1.705, 26.098], [4.414, 6.952, 26.104], [1.149, 2.065, 23.067], [9.662, 0.587, 26.397], [9.667, 2.82, 19.721], [6.163, 7.271, 27.923], [9.664, 7.273, 27.922], [4.42, 9.676, 25.911], [4.411, 4.425, 25.915], [2.664, 0.587, 26.396], [6.311, 8.734, 23.334], [6.063, 1.069, 15.671], [0.913, 1.7, 26.113], [4.607, 9.978, 23.781], [4.416, 8.421, 27.496], [9.621, 0.379, 24.332], [2.665, 9.714, 27.865], [7.914, 3.171, 27.492], [2.474, 1.614, 21.483], [10.061, 5.761, 24.153], [7.914, 4.429, 25.91], [6.169, 2.02, 27.921], [7.913, 8.422, 27.497], [9.663, 4.465, 27.867], [6.167, 0.585, 26.395], [10.204, 2.36, 17.89], [4.698, 0.27, 17.994], [5.657, 7.048, 22.5], [7.963, 9.768, 23.801], [6.131, 3.14, 23.283], [0.914, 3.173, 27.5], [7.978, 7.105, 18.33], [2.665, 5.835, 26.401], [9.659, 9.714, 27.868], [1.353, 10.379, 21.656], [7.112, 9.227, 19.467], [3.296, 1.85, 19.462], [8.602, 1.886, 14.996], [0.51, 6.759, 10.748], [2.484, 6.607, 15.708], [5.827, 5.806, 24.11], [3.215, 2.396, 13.671], [7.03, 6.889, 20.991], [6.395, 8.127, 13.514], [2.333, 5.275, 19.283], [1.059, 2.621, 20.121], [5.055, 8.219, 18.17], [9.808, 8.853, 18.771], [3.356, 9.475, 17.943], [8.552, 10.056, 18.763], [6.489, 5.894, 15.99], [0.318, 6.324, 17.642], [7.036, 3.433, 16.701], [1.46, 7.784, 12.156], [7.726, 2.562, 22.677], [1.883, 6.974, 21.388], [1.584, 4.371, 14.465], [9.086, 3.115, 23.658], [4.452, 3.954, 15.73], [2.13, 4.049, 17.074], [9.716, 3.012, 12.992], [6.126, 7.419, 19.408], [1.52, 4.237, 11.617], [1.979, 0.152, 17.788], [1.257, 8.484, 23.271], [6.98, 1.428, 18.339], [9.141, 0.824, 19.876], [8.47, 10.538, 16.989], [2.112, 8.992, 11.187], [5.196, 1.753, 19.123], [9.524, 6.491, 18.926], [2.733, 6.401, 12.262], [5.659, 4.812, 16.991], [7.231, 8.27, 14.962], [9.231, 4.737, 19.12], [2.714, 3.332, 15.201], [9.075, 8.339, 23.012], [0.67, 4.788, 22.024], [8.141, 3.266, 21.094], [10.273, 8.268, 12.77], [2.291, 6.013, 17.56], [3.127, 9.409, 19.721], [7.446, 1.655, 16.43], [5.154, 3.384, 18.44]]}, "notes_on_the_results": {"note": "This is one small cell. Its step scatters from cell to cell by 0.6 to 1.2 V, depending on the layer, so only the mean of many is a prediction. A state's shares are as the DFT code divides it among the atoms, and another division would give other shares. In 25 of the 108 cells in the mean, cutting 3 bonds or fewer would part the two films. The other 83 have a mean shift of −0.36 ± 0.10 V."}, "run_times": ["melt and quench of 2 cells with the learned potential PET-MAD, 64 runs (192 atoms): 2,823 to 6,207 s each on 4 vCPUs (AMD EPYC, Intel Xeon).", "r²SCAN relaxation, 128 runs (192 atoms): 179 to 1,510 s each on 16 vCPUs (AMD EPYC, Intel Xeon).", "HSE06 single point, 4 runs (192 atoms): 663 to 1,367 s each on 16 vCPUs (AMD EPYC, Intel Xeon)."]}